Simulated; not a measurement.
{"formula": "LiNbBr6", "space_group": "R-3", "property": "Bader charges", "method": {"name": "r²SCAN+rVV10, with Bader's analysis of the density", "program": "our DFT code", "known_error": "In our tests on over 100 crystals, our DFT code's and VASP's mean charges of an element differed by 0.01 e in the median, and by about 0.3 e at most, in perchlorates, where our DFT code's match a calculation with all the electrons."}, "notes": ["A Bader charge is not an oxidation state: in a salt it's usually smaller, and in an alloy it also counts how the atoms share the space.", "Our own script averages the atoms' charges, and gives any maximum of the density on a bond between two like atoms of a non-metal or metalloid to those atoms.", "The remaining notes are on the crystal's structure and ground state.", "The gap of a halide in r²SCAN+rVV10 is typically 25 to 35% too narrow, by our tests."], "structure": {"cell": {"a": 6.512, "c": 17.845}, "sites": [["Li", "3a", 0, 0, 0], ["Nb", "3b", 0, 0, 0.5], ["Br", "18f", -0.0051, 0.3155, 0.581]], "relaxed_in": "r²SCAN+rVV10", "starting_structure": "a calculated one from the Alexandria database"}, "values": {"mean_charges_e": {"Li": 0.91, "Nb": 2.17, "Br": -0.51}, "mean_basin_volumes_Å3": {"Li": 3.9, "Nb": 12.2, "Br": 33.7}}, "ground_state": {"method": "r²SCAN+rVV10", "program": "our DFT code", "energy_above_hull_meV_per_atom": 35, "magnetic_order": "none"}, "run_times": {"this_property": ["Our DFT code, r²SCAN+rVV10 single point with Bader charges (8 atoms, 6×6×6 k-mesh): 33 s on 4 vCPUs (Intel Xeon)."]}}